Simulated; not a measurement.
{"formula": "CsK2Sb2Br9", "space_group": "P-3m1", "property": "band gap", "method": {"name": "HSE06, without phonons or spin–orbit coupling, but for the values that name the coupling", "program": "dft", "known_error": "In our tests on 31 oxides and halides of Zn, Cd, Ga, In, Ge, Sn or Sb, HSE06's gap was nearly always narrower than the measured one, by 0.55 eV on average."}, "notes": ["HSE06's band edges were sought on its k-mesh, at points where the ground state's bands lie at or near their edges, and where its own levels pointed to a narrower gap. So a place that symmetry doesn't fix is usually taken from those bands, and is only rough.", "The change that spin–orbit coupling makes to the gap is from HSE06 made self-consistent with it.", "Coordinates of k are in the reciprocal axes of the conventional cell."], "values": {"band_gap_eV": 2.28, "gap_type": "indirect, but nearly direct", "valence_top_at": "Γ", "conduction_bottom_at": "near k = (0, 0.22, 0.37)", "least_direct_gap_eV": 2.29, "least_direct_gap_at": "Γ", "band_gap_with_spin_orbit_eV": 2.11, "gap_type_with_spin_orbit": "indirect", "least_direct_gap_with_spin_orbit_eV": 2.18}, "structure": {"cell": {"a": 7.762, "c": 9.549}, "sites": [["Cs", "1a", 0, 0, 0], ["K", "2d", "1/3", "2/3", 0.3452], ["Sb", "2d", "1/3", "2/3", 0.8076], ["Br", "3e", 0.5, 0, 0], ["Br", "6i", 0.1675, 0.8325, 0.655]], "relaxed_in": "r²SCAN+rVV10", "starting_structure": "a calculated one, made by putting other elements into a structure from the Materials Project or the Crystallography Open Database and relaxing it with the learned potential PET-OMat"}, "ground_state": {"method": "r²SCAN+rVV10", "program": "dft", "energy_above_hull_meV_per_atom": 32, "band_gap_eV": 1.92, "band_gap_with_spin_orbit_eV": 1.78, "magnetic_order": "none"}, "run_times": {"this_property": ["HSE06 single point with band energies, 2 runs (14 atoms, bands at 2 k-points): 13 s (9 k-points) and 15 s (18 k-points) on 16 vCPUs.", "HSE06+SOC single point with band energies (14 atoms, 9 k-points, bands at 2 k-points): 1.8 min on 16 vCPUs (Intel Xeon).", "Together these used 37 vCPU-minutes."]}}